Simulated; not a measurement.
{"material": "amorphous SiO₂/largely crystalline HfO₂ with an oxide layer of 75% Th and 25% Al", "family": "dipole layers between amorphous silica and largely crystalline hafnia", "design": {"dopant": "Th", "codopant": "Al", "share": 25}, "added_cations_1e14_per_cm2": {"Al": 1.81, "Th": 5.44}, "method": "Learned potentials made this structure. NEP89 quenched the two films, and PET-MAD relaxed them, and then, with every mass set to 25 u, melted the middle of the stack at 5000 K, held it at 3200 K for 4.5 ps, cooled it to 1400 K in 9 ps and then to 100 K, and relaxed it. r²SCAN at 500 eV (PAW, Γ point, dipole correction) then relaxed it for up to 12 steps, towards 0.12 eV/Å. Atoms tagged 0 stayed where the potentials put them, and those tagged 2 moved as one body. The undoped stacks' and crystalline oxides' values were calculated beforehand in the DFT code, with the same PAW files. A threshold shift is the vacuum step of a blank, which is the same stack with a layer of HfO₂, less this stack's.", "check_against_measurements": "This method missed its check: for six elements, differences between mean shifts were 0.32 V off, where 0.25 was allowed and predicting no change gives 0.44. That supports a large change's direction, and not its size. The other quantities are unchecked. Measured with Al alone, in other stacks: +40 mV for each 10¹⁴/cm² (Suarez-Segovia et al., IEEE Electron Device Letters), and +0.12 V for 0.56 nm of its oxide (Zheng et al., IEEE Transactions on Electron Devices, 2022). No measured shift was compared for Th.", "limits": "There is no silicon channel, gate metal or fixed charge, and the layer was put at the interface by hand. The potentials have no explicit long-range electrostatics. PET-MAD's energies favour large dipoles more than r²SCAN's do, so it probably exaggerates differences between layers. The slab's free faces can set its gap. The melt's height is fixed by an assumed volume for each oxide, which the added thickness mostly repeats.", "note": "This is one small glass. Its step scatters from glass to glass by 0.6 to 1.2 V, depending on the layer, so only the mean of many is a prediction. A state's shares are as the DFT code divides it among the atoms, and another division would give other shares.", "zero_of_the_shifts": "The blank only adds HfO₂ to HfO₂, which should shift nothing, yet its vacuum step lies 0.26 ± 0.05 V from that of the stack with no layer, for an unknown cause. So the zero of these shifts is unsure by about that much, and those from the blank were mostly more negative than the measured ones. This layer's mean shift is negative from the blank and positive from the stack with no layer, so the calculation doesn't show which way it moves a threshold.", "threshold_shift_of_all_cells_V": {"mean": -0.252, "standard_error": 0.064, "cells": 127, "mean_from_the_stack_with_no_layer": 0.019}, "r2SCAN": {"vacuum_step_hafnia_less_silica_eV": -1.919, "slab_gap_eV": 3.986, "highest_filled_state_shares": {"Si": 0.01, "O": 0.88, "Hf": 0.01, "Th": 0.1, "Al": 0.01}, "lowest_empty_state_shares": {"Si": 0.0, "O": 0.47, "Hf": 0.53, "Th": 0.0, "Al": 0.0}, "threshold_shift_V": 0.379, "largest_force_left_eV_per_angstrom": 0.098, "dopants": {"Al": {"effective_coordination_number": 4.19, "oxygen_bond_angstrom": 1.804, "share_of_its_oxygens_on_Si": 0.22, "share_of_its_oxygens_on_Hf": 0.56}, "Th": {"effective_coordination_number": 5.86, "oxygen_bond_angstrom": 2.355, "share_of_its_oxygens_on_Si": 0.5, "share_of_its_oxygens_on_Hf": 0.63}}, "Si_O_Si_bridges": 39, "oxygens_on_one_Si": 18, "O_O_bonds": 0}, "structure_from_the_learned_potentials": {"cell_angstrom": [10.5, 10.5, 30.0], "elements": "Si O Si O O O O Si Si Si O Si Si O O O O O Si O O O Si Si O O Si O O Si Si O Si O O O O O Si O O Si O O O O O Si Si O O O O Si Si O O O O O O Si Si O O O O Si O Si O O O Hf Hf O Hf Hf O Hf Hf O O O O O O O O O Hf Hf Hf O O O O O O O Hf Hf Hf Hf O O O O Hf O O O Hf O O Hf O O O O O Hf O O O O O Hf O O O O Hf O Hf Hf Hf Hf O O O O O Hf Th O O O Th O O O O Th O Th O O O O O Th O Al Al O Th", "tags": "11111001000011011001110101010110000100111000010100101100000111001011101122211121121121111122211112121112121211111212221211212212111211111211122111111111111111111111111", "positions_angstrom": [[6.196, 6.579, 9.865], [0.27, 0.823, 12.689], [1.158, 3.685, 10.823], [1.339, 8.717, 12.723], [7.027, 0.59, 9.653], [4.228, 0.771, 6.282], [3.615, 0.023, 8.637], [0.579, 6.646, 10.289], [8.544, 1.323, 6.398], [1.654, 8.799, 6.903], [7.317, 7.693, 6.38], [6.32, 3.353, 6.435], [6.861, 4.076, 11.538], [7.301, 3.023, 10.375], [10.498, 6.438, 8.824], [7.038, 7.643, 15.717], [6.097, 5.209, 10.673], [3.289, 8.769, 6.733], [4.272, 9.977, 7.252], [6.512, 7.696, 11.044], [10.418, 2.652, 11.008], [8.146, 4.676, 12.3], [1.027, 1.058, 6.114], [6.306, 2.071, 9.491], [3.034, 5.487, 8.299], [4.928, 1.96, 10.361], [7.544, 6.204, 7.022], [10.172, 7.511, 11.284], [8.376, 9.32, 8.263], [2.912, 9.016, 13.008], [0.023, 1.646, 14.063], [3.107, 3.1, 7.409], [0.102, 6.146, 7.244], [7.594, 2.522, 5.85], [7.888, 10.376, 5.983], [8.052, 10.152, 15.408], [9.104, 5.886, 6.715], [1.35, 9.315, 8.444], [4.453, 0.667, 15.852], [9.617, 0.152, 10.35], [0.676, 5.202, 11.068], [2.081, 4.222, 7.944], [1.308, 1.248, 7.719], [0.946, 4.78, 6.936], [2.177, 1.953, 5.336], [2.319, 3.334, 11.909], [8.712, 1.345, 8.043], [5.554, 7.914, 12.334], [7.343, 9.203, 6.983], [6.665, 4.953, 6.442], [5.235, 1.402, 14.638], [1.139, 9.95, 5.856], [4.091, 8.558, 11.92], [3.352, 6.297, 9.703], [8.544, 0.18, 9.167], [5.803, 9.532, 7.374], [6.145, 2.661, 7.913], [0.892, 7.412, 6.594], [7.179, 6.339, 8.601], [5.828, 3.442, 12.652], [1.515, 3.564, 9.28], [0.22, 1.064, 11.101], [2.012, 0.276, 8.831], [4.918, 3.121, 5.598], [1.885, 5.318, 16.278], [10.025, 1.533, 5.754], [1.658, 0.723, 10.36], [0.068, 7.686, 12.879], [3.509, 5.542, 11.138], [3.613, 2.255, 6.108], [4.736, 7.042, 9.323], [6.284, 8.793, 13.52], [2.133, 9.605, 22.816], [9.139, 7.933, 23.946], [0.4, 5.497, 22.337], [9.937, 7.01, 18.177], [9.146, 2.588, 21.756], [8.965, 0.95, 16.419], [9.148, 4.507, 22.843], [3.591, 5.679, 17.705], [5.761, 7.392, 19.992], [7.39, 6.688, 24.074], [3.57, 3.709, 14.421], [7.4, 0.951, 21.458], [5.637, 1.541, 23.52], [5.355, 6.719, 18.137], [2.544, 0.146, 18.623], [6.303, 4.257, 17.846], [3.59, 3.492, 17.499], [5.678, 2.086, 19.669], [3.88, 0.206, 23.353], [7.381, 0.205, 23.364], [5.636, 7.942, 23.939], [2.534, 7.429, 17.969], [3.904, 3.684, 21.208], [9.193, 9.744, 20.17], [1.891, 2.302, 19.701], [3.891, 9.128, 24.656], [7.835, 2.645, 16.659], [9.14, 1.537, 23.536], [7.27, 10.214, 19.73], [0.539, 0.257, 19.617], [3.791, 1.781, 18.838], [3.9, 5.5, 22.336], [3.901, 6.379, 20.343], [2.138, 1.541, 23.518], [7.453, 6.234, 20.413], [2.128, 7.034, 22.139], [7.541, 2.86, 18.689], [5.504, 9.328, 20.003], [3.842, 1.22, 21.504], [3.149, 0.086, 13.213], [2.206, 2.627, 21.781], [5.65, 4.514, 22.833], [2.887, 1.248, 15.89], [0.378, 0.203, 23.363], [5.63, 7.034, 22.133], [3.889, 6.686, 24.076], [7.285, 4.937, 15.201], [0.385, 9.123, 24.664], [0.225, 6.096, 20.44], [5.085, 7.694, 15.182], [7.379, 9.126, 24.664], [9.646, 5.642, 16.042], [2.149, 4.511, 22.834], [0.39, 6.682, 24.083], [7.411, 3.519, 21.166], [7.404, 5.498, 22.336], [0.385, 3.638, 21.28], [3.185, 7.976, 14.257], [9.468, 2.149, 19.706], [5.638, 9.606, 22.804], [2.063, 3.247, 16.011], [7.58, 8.214, 18.991], [0.341, 3.799, 19.092], [9.339, 7.702, 20.014], [5.584, 2.598, 21.72], [2.135, 7.937, 23.944], [1.952, 5.117, 18.976], [8.924, 4.408, 18.64], [0.45, 1.067, 21.55], [9.142, 7.03, 22.138], [9.133, 9.601, 22.818], [1.977, 7.025, 19.924], [4.129, 1.966, 12.432], [9.208, 8.064, 13.643], [2.071, 7.247, 10.057], [0.702, 8.04, 15.915], [2.957, 5.53, 13.258], [10.386, 0.079, 17.749], [4.478, 5.906, 15.832], [0.288, 0.638, 15.297], [4.392, 9.542, 15.945], [7.762, 6.119, 17.384], [0.657, 6.262, 13.484], [5.783, 3.496, 15.722], [5.159, 6.618, 13.291], [9.03, 2.215, 14.36], [0.876, 3.056, 14.29], [5.029, 1.299, 17.237], [0.888, 8.727, 19.967], [9.27, 4.617, 14.144], [7.722, 0.795, 18.194], [7.841, 8.71, 14.502], [0.525, 6.527, 16.732], [0.606, 2.95, 17.305], [1.768, 9.668, 16.592]]}, "structure_after_r2SCAN": {"cell_angstrom": [10.5, 10.5, 30.0], "elements": "Si O Si O O O O Si Si Si O Si Si O O O O O Si O O O Si Si O O Si O O Si Si O Si O O O O O Si O O Si O O O O O Si Si O O O O Si Si O O O O O O Si Si O O O O Si O Si O O O Hf Hf O Hf Hf O Hf Hf O O O O O O O O O Hf Hf Hf O O O O O O O Hf Hf Hf Hf O O O O Hf O O O Hf O O Hf O O O O O Hf O O O O O Hf O O O O Hf O Hf Hf Hf Hf O O O O O Hf Th O O O Th O O O O Th O Th O O O O O Th O Al Al O Th", "tags": "11111001000011011001110101010110000100111000010100101100000111001011101122211121121121111122211112121112121211111212221211212212111211111211122111111111111111111111111", "positions_angstrom": [[6.24, 6.652, 9.869], [0.333, 0.815, 12.611], [1.147, 3.692, 10.773], [1.601, 8.855, 12.568], [7.055, 0.636, 9.689], [4.228, 0.771, 6.282], [3.615, 0.023, 8.637], [0.627, 6.65, 10.269], [8.544, 1.323, 6.398], [1.654, 8.799, 6.903], [7.317, 7.693, 6.38], [6.32, 3.353, 6.435], [7.056, 4.184, 11.479], [7.39, 3.115, 10.3], [10.498, 6.438, 8.824], [7.334, 7.939, 15.491], [6.176, 5.317, 10.741], [3.289, 8.769, 6.733], [4.272, 9.977, 7.252], [6.634, 7.841, 10.936], [10.392, 2.67, 10.992], [8.402, 4.803, 12.091], [1.027, 1.058, 6.114], [6.374, 2.132, 9.477], [3.034, 5.487, 8.299], [4.996, 2.091, 10.324], [7.544, 6.204, 7.022], [10.296, 7.618, 11.231], [8.376, 9.32, 8.263], [3.132, 9.205, 12.957], [0.236, 1.822, 13.864], [3.107, 3.1, 7.409], [0.102, 6.146, 7.244], [7.594, 2.522, 5.85], [7.888, 10.376, 5.983], [8.32, 10.466, 15.195], [9.104, 5.886, 6.715], [1.35, 9.315, 8.444], [4.738, 0.884, 15.721], [9.634, 0.149, 10.329], [0.66, 5.204, 11.069], [2.081, 4.222, 7.944], [1.308, 1.248, 7.719], [0.946, 4.78, 6.936], [2.177, 1.953, 5.336], [2.377, 3.237, 11.687], [8.712, 1.345, 8.043], [5.776, 8.161, 12.276], [7.343, 9.203, 6.983], [6.665, 4.953, 6.442], [5.493, 1.582, 14.483], [1.139, 9.95, 5.856], [4.282, 8.752, 11.87], [3.402, 6.28, 9.706], [8.544, 0.18, 9.167], [5.803, 9.532, 7.374], [6.145, 2.661, 7.913], [0.892, 7.412, 6.594], [7.179, 6.339, 8.601], [6.136, 3.562, 12.7], [1.411, 3.573, 9.217], [0.235, 1.086, 11.037], [2.012, 0.276, 8.831], [4.918, 3.121, 5.598], [2.226, 5.468, 15.857], [10.025, 1.533, 5.754], [1.669, 0.749, 10.332], [0.291, 7.901, 12.774], [3.581, 5.562, 11.161], [3.613, 2.255, 6.108], [4.766, 7.055, 9.327], [6.527, 9.137, 13.338], [2.304, 9.886, 22.392], [9.31, 8.215, 23.522], [0.571, 5.778, 21.914], [10.198, 7.317, 17.846], [9.32, 2.863, 21.34], [9.206, 1.286, 16.188], [9.32, 4.789, 22.42], [3.839, 5.766, 17.367], [5.942, 7.688, 19.472], [7.561, 6.97, 23.65], [3.782, 3.807, 14.184], [7.584, 1.239, 21.057], [5.808, 1.822, 23.097], [5.432, 7.295, 17.482], [2.736, 0.306, 18.35], [6.425, 4.652, 17.496], [3.744, 3.674, 17.28], [5.861, 2.431, 19.349], [4.051, 0.487, 22.929], [7.552, 0.486, 22.941], [5.808, 8.223, 23.516], [2.574, 7.538, 17.45], [4.061, 3.962, 20.816], [9.392, 10.024, 19.828], [2.031, 2.532, 19.314], [4.063, 9.409, 24.232], [7.989, 2.965, 16.37], [9.311, 1.819, 23.113], [7.492, 10.476, 19.353], [0.782, 0.504, 19.254], [3.968, 1.949, 18.603], [4.071, 5.781, 21.913], [4.095, 6.593, 19.767], [2.31, 1.823, 23.095], [7.573, 6.494, 19.981], [2.299, 7.316, 21.716], [7.616, 3.192, 18.352], [5.703, 9.598, 19.65], [4.0, 1.488, 21.045], [3.27, 0.261, 13.246], [2.352, 2.913, 21.376], [5.821, 4.795, 22.41], [3.165, 1.457, 15.74], [0.55, 0.485, 22.94], [5.801, 7.315, 21.71], [4.06, 6.968, 23.653], [7.672, 5.258, 14.914], [0.556, 9.405, 24.241], [0.403, 6.376, 20.051], [5.354, 7.903, 15.296], [7.55, 9.408, 24.241], [10.059, 5.786, 15.846], [2.32, 4.793, 22.411], [0.561, 6.964, 23.659], [7.58, 3.815, 20.786], [7.576, 5.779, 21.912], [0.561, 3.923, 20.876], [3.425, 8.217, 14.26], [9.635, 2.423, 19.327], [5.809, 9.888, 22.38], [2.3, 3.355, 15.734], [7.784, 8.498, 18.606], [0.467, 4.014, 18.676], [9.548, 8.012, 19.641], [5.765, 2.909, 21.341], [2.307, 8.218, 23.521], [2.034, 5.355, 18.511], [9.076, 4.681, 18.346], [0.62, 1.366, 21.162], [9.313, 7.312, 21.714], [9.304, 9.882, 22.395], [2.124, 7.261, 19.459], [4.208, 2.158, 12.36], [9.446, 8.349, 13.51], [2.122, 7.23, 10.039], [0.887, 8.248, 15.545], [3.247, 5.86, 13.337], [10.586, 0.28, 17.453], [4.714, 5.95, 15.497], [0.574, 0.898, 15.129], [4.664, 9.774, 15.863], [8.147, 6.347, 17.0], [0.906, 6.482, 13.362], [6.105, 3.774, 15.226], [5.427, 6.891, 13.264], [9.279, 2.452, 14.203], [1.138, 3.202, 13.991], [5.285, 1.514, 17.099], [1.08, 8.964, 19.595], [9.641, 4.851, 13.856], [7.903, 1.114, 17.883], [8.06, 9.042, 14.279], [0.936, 6.773, 16.472], [0.704, 3.136, 16.911], [1.98, 9.851, 16.238]]}, "run_times": ["melt and quench of 2 cells with the learned potential PET-MAD, 64 runs (167 atoms): 3,600 to 5,682 s each on 4 vCPUs (AMD EPYC).", "r²SCAN relaxation, 127 runs (167 atoms): 162 to 1,112 s each on 16 vCPUs (AMD EPYC, Intel Xeon).", "HSE06 single point, 4 runs (167 atoms): 688 to 862 s each on 16 vCPUs (AMD EPYC, Intel Xeon)."]}